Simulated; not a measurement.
{"formula": "Ti3V5O16", "space_group": "Cm", "property": "band gap", "method": {"name": "HSE06, without phonons or spin–orbit coupling", "program": "dft", "known_error": "In our tests on seven magnetic oxides of Ti or V, HSE06's gap was 0.9 to 2.2 eV wider than the measured one."}, "notes": ["The least direct gap is taken within one spin.", "HSE06's band edges were sought on its k-mesh, at points where the ground state's bands lie at or near their edges, and where its own levels pointed to a narrower gap. So a place that symmetry doesn't fix is usually taken from those bands, and is only rough.", "HSE06 can hold up moments and open a false gap in a compound that is really a metal, as many with one d electron or a mixed valence are.", "Coordinates of k are in the reciprocal axes of the conventional cell.", "The remaining notes are on the crystal's structure and ground state.", "r²SCAN+U can choose the wrong magnetic order, or give one to a crystal that really has none.", "A U can give moments to a compound with one d electron that really has none, as it does the metal SrVO₃, and VO₂, whose ions really pair."], "caution": "The crystal's structure or ground state is in some doubt; see the notes after the results.", "values": {"band_gap_eV": 2.18, "gap_type": "indirect", "valence_top_at": "near k = (0, 0.55, 0)", "conduction_bottom_at": "Γ", "least_direct_gap_eV": 2.27, "least_direct_gap_at": "near k = (0.79, 0, 0.14)", "sizes_of_the_largest_moments_within_atomic_spheres_μB": {"V": 0.82}}, "structure": {"cell": {"a": 10.065, "b": 5.903, "c": 8.844, "beta": 90.06}, "sites": [["Ti", "2a", 0, 0, 0], ["Ti", "4b", 0.0727, 0.2489, 0.4904], ["V", "2a", 0.3281, 0, 0.4883], ["V", "2a", 0.4974, 0, 0.2101], ["V", "2a", 0.8193, 0, 0.7108], ["V", "4b", 0.2522, 0.2495, 0.9837], ["O", "2a", 0.1586, 0, 0.3869], ["O", "2a", 0.1657, 0, 0.8862], ["O", "2a", 0.3439, 0, 0.095], ["O", "2a", 0.4938, 0, 0.603], ["O", "2a", 0.6345, 0, 0.3569], ["O", "2a", 0.6857, 0, 0.8599], ["O", "2a", 0.8321, 0, 0.1004], ["O", "2a", 0.989, 0, 0.5984], ["O", "4b", 0.0855, 0.2564, 0.0951], ["O", "4b", 0.2491, 0.2583, 0.5955], ["O", "4b", 0.398, 0.2876, 0.8613], ["O", "4b", 0.4197, 0.2086, 0.3596]], "relaxed_in": "r²SCAN+U (U = 1.4 eV on Ti and 1 eV on V)", "starting_structure": "a calculated one from the Alexandria database"}, "ground_state": {"method": "r²SCAN+U", "program": "dft", "energy_above_hull_meV_per_atom": 124, "band_gap_eV": 0.72, "magnetic_order": "ferromagnetic"}, "notes_on_the_results": {"notes": ["Both edges belong to the majority spin.", "The remaining notes are on the crystal's structure and ground state.", "Started from a learned potential's guess instead, DFT relaxes the crystal into another form, with space group P1 and 11.05 Å³ per atom, which is 6 meV per atom lower, and which the energy above the hull doesn't count."]}, "run_times": {"this_property": ["HSE06 single point with band energies (24 atoms, 24 k-points, bands at 5 k-points, spin-polarised): 1.8 min on 16 vCPUs (AMD EPYC)."]}}